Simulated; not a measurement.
{"material": "amorphous Fe₈₅P₁₅", "nominal_atomic_percent": {"Fe": 85.0, "P": 15.0}, "how_its_cells_were_made": "The learned potential PET-OMat-S 1.0 cooled 4 melts of about 100 atoms (starting temperature 1600 to 1800 K) at 18 to 58 K/ps, with its pressure corrected to DFT's, to 45% of their starting temperature, and then to 300 K in a few ps. VASP, in r²SCAN at one k-point, with collinear spin from a ferromagnetic start, then relaxed each glass's atoms and volume at 0 K. So fast a quench leaves more disorder than a real glass has, and the composition may really crystallise or unmix.", "cell": "Number 3 of 4. One cell's values scatter about the glass's.", "atoms_in_the_cell": {"Fe": 88, "P": 16}, "structure": {"method": "A learned potential's quench, relaxed in r²SCAN by VASP.", "cubic_cell_side_angstrom": 10.748, "positions_angstrom": {"Fe": [[5.77, 10.27, 5.53], [9.41, 2.41, 3.85], [4.55, 3.35, 10.66], [4.16, 5.51, 7.17], [6.16, 10.61, 7.84], [7.97, 8.15, 2.41], [1.08, 3.38, 9.77], [3.73, 2.95, 8.28], [3.58, 9.59, 4.37], [8.23, 3.47, 1.75], [7.9, 4.92, 8.22], [8.88, 2.62, 9.88], [4.39, 9.94, 1.52], [2.42, 2.94, 1.12], [7.95, 8.82, 8.79], [10.34, 3.66, 7.93], [0.94, 5.21, 1.05], [9.4, 4.98, 0.05], [6.03, 3.8, 6.55], [4.78, 1.72, 1.72], [3.49, 7.27, 3.57], [3.86, 7.64, 1.12], [7.84, 10.34, 3.73], [4.78, 7.56, 5.54], [3.73, 0.33, 7.71], [6.87, 10.36, 1.37], [6.08, 6.63, 8.37], [10.28, 6.99, 2.46], [9.48, 8.43, 4.39], [1.71, 5.41, 3.59], [10.62, 5.99, 7.16], [1.87, 4.61, 7.73], [7.56, 1.57, 5.51], [1.23, 8.17, 4.04], [0.45, 5.84, 9.45], [2.04, 7.2, 8.12], [3.16, 3.55, 5.87], [9.82, 4.73, 3.13], [0.67, 0.94, 2.38], [7.05, 1.79, 3.01], [8.34, 9.83, 6.28], [1.63, 10.44, 5.58], [2.92, 0.85, 3.11], [5.88, 6.43, 3.17], [1.61, 7.69, 10.51], [6.81, 1.98, 0.49], [8.87, 4.51, 5.82], [3.51, 1.11, 5.37], [5.59, 8.93, 9.9], [7.54, 7.08, 10.46], [6.6, 5.96, 5.86], [1.62, 2.05, 7.19], [9.89, 7.71, 0.19], [10.41, 8.66, 8.67], [3.17, 9.55, 10.06], [2.21, 6.22, 5.77], [7.03, 4.31, 10.47], [4.54, 5.06, 4.56], [9.14, 10.3, 10.51], [7.74, 5.78, 1.77], [8.33, 6.31, 4.12], [2.88, 5.13, 9.99], [0.04, 0.96, 8.71], [0.77, 10.01, 10.67], [0.3, 8.28, 6.3], [9.03, 1.04, 1.75], [4.75, 0.78, 10.08], [10.15, 10.75, 4.44], [3.55, 5.26, 1.88], [10.0, 1.82, 6.23], [5.6, 8.84, 3.25], [6.39, 2.27, 8.73], [8.61, 7.25, 6.64], [3.14, 3.28, 3.44], [1.21, 1.8, 4.71], [7.08, 8.18, 4.85], [8.51, 0.63, 8.14], [4.24, 8.66, 7.78], [10.02, 9.5, 2.15], [5.7, 4.0, 2.1], [5.31, 5.92, 0.21], [5.25, 2.53, 4.42], [10.49, 3.16, 1.26], [1.7, 9.85, 8.1], [2.35, 1.3, 9.54], [0.61, 4.04, 5.5], [1.94, 9.42, 2.06], [7.17, 4.15, 4.05]], "P": [[0.0, 1.41, 0.08], [10.57, 6.3, 4.88], [5.43, 4.48, 8.82], [0.89, 3.3, 3.09], [5.27, 0.31, 3.42], [7.02, 0.12, 9.85], [1.83, 7.1, 2.01], [6.46, 8.46, 7.02], [9.12, 6.7, 8.9], [5.31, 1.66, 6.65], [10.47, 10.42, 6.92], [2.63, 8.48, 6.15], [6.07, 7.94, 1.21], [3.84, 7.27, 9.58], [2.72, 0.58, 0.86], [8.25, 2.81, 7.4]]}}, "density": {"method": "The volume that VASP's r²SCAN gave after the learned potential's quench.", "known_error": "Against 31 measured amorphous metals it was 3% high on average, and its root-mean-square error in a change was 9%.", "g_per_cm3": 7.23}}